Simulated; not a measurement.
{"formula": "NaLa2(CO3)3F", "space_group": "P-6m2", "property": "orbital make-up of the electronic states", "method": {"name": "r²SCAN, with Löwdin's projections of the states", "program": "our DFT code", "known_error": "In our tests on 61 crystals, our DFT code and VASP agreed within 0.05 eV on a centre and 1 point on a share nine times in ten, but another choice of orbitals often changes a share by 10 to 60% of itself, and typically moves a centre by 0.1 eV, or by 0.3 for an early metal's d and 0.7 for a metal's p."}, "notes": ["Our DFT code projects the states on free atoms' orbitals, made orthogonal by Löwdin's method, and our own script averages over energy, so counts and shares are approximate.", "A shell's centre is the mean energy of the middle 80% of its filled states, over all its element's atoms, and its marks are the means around their 10% and 90% points. Its count includes its share of the bonds, so a formally empty shell has one too.", "What a shell has below the lowest energy that is counted, as in the 2s bands of N, O and F, is left out, so its count can be short.", "Energies are from the valence-band top, and states are counted down to −12 eV. A shell may have gaps between its marks, so its centre is a mean and needn't be a level. Weight in a distant band can pull a mark far out, and the centre too.", "The shares of the highest filled and the lowest empty state are means over any states that are degenerate with them. Those within 0.3 eV can differ, since a flatter band nearby can outweigh that state.", "The rest of the states lies in shells that aren't named, such as most elements' outer s, or in no orbital, as between the atoms. Most metals' empty p shells aren't projected on, so their neighbours' counts and shares take in part of that weight.", "The d shell of La is wide enough to take in part of the neighbours' states, so its weight in the filled states can be too high.", "The f shell of La is empty in the free atom, so its count is mixed in from other states, and its weight in the filled states depends much on the projection.", "r²SCAN puts the empty f levels of La too low, so their share of the lowest empty states can be too high.", "The remaining notes are on the crystal's structure and ground state.", "The gap in r²SCAN is typically 20 to 30% too narrow, by our tests."], "values": {"filled_shells": {"La 5d": {"electrons_per_atom": 1.1, "centre_eV": -4.15, "lower_mark_eV": -7.5, "upper_mark_eV": -1.7}, "La 4f": {"electrons_per_atom": 0.2, "centre_eV": -2.94, "lower_mark_eV": -6.7, "upper_mark_eV": -1.2}, "C 2p": {"electrons_per_atom": 1.4, "centre_eV": -6.47, "lower_mark_eV": -7.0, "upper_mark_eV": -5.9}, "O 2p": {"electrons_per_atom": 4.7, "centre_eV": -3.61, "lower_mark_eV": -7.4, "upper_mark_eV": -1.4}, "F 2p": {"electrons_per_atom": 5.5, "centre_eV": -3.74, "lower_mark_eV": -4.0, "upper_mark_eV": -2.7}}, "shares_within_0.3_eV_of_the_valence_band_top_percent": {"O 2p": 99}, "shares_within_0.3_eV_of_the_conduction_band_bottom_percent": {"La 4f": 89, "C 2p": 4, "La 5d": 4, "O 2p": 2, "the rest": 1}, "shares_of_the_highest_filled_state_percent": {"O 2p": 100}, "shares_of_the_lowest_empty_state_percent": {"La 4f": 73, "La 5d": 11, "C 2p": 8, "O 2p": 3, "the rest": 5}}, "structure": {"cell": {"a": 5.099, "c": 8.657}, "sites": [["Na", "1a", 0, 0, 0], ["La", "2h", "1/3", "2/3", 0.2749], ["C", "1b", 0, 0, 0.5], ["C", "2i", "2/3", "1/3", 0.1938], ["O", "3k", 0.1456, 0.8544, 0.5], ["O", "6n", 0.8119, 0.1881, 0.1964], ["F", "1c", "1/3", "2/3", 0]], "relaxed_in": "r²SCAN", "starting_structure": "a calculated one from the Open Quantum Materials Database"}, "ground_state": {"method": "r²SCAN", "program": "our DFT code", "energy_above_hull_meV_per_atom": 0, "magnetic_order": "none"}, "run_times": {"this_property": ["Our DFT code, r²SCAN single point with density of states (16 atoms, 108 k-points, 1,183-point k-mesh for the density of states): 18 s on 16 vCPUs (AMD EPYC)."]}}